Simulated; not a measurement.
{"formula": "C", "crystal": "diamond", "space_group": "Fd-3m", "property": "how much a point defect lowers the lattice thermal conductivity", "of": {"defect": "Er on C's site", "site": "8a (0.125, 0.125, 0.125)", "charge": 1, "unpaired_electrons": 0, "guest's_distance_from_that_site_in_r²SCAN_Å": 0.4, "masses_amu": {"Er": 167.3, "C": 12.0}, "1e20_per_cm3_as_percent_of_the_atoms": 0.056}, "series": ["Defects on C's site in diamond, at a charge of +1, as scatterers of heat", "Er on C's site in diamond, at each charge, as a scatterer of heat", "Er on C's site in different crystals, at a charge of +1, as a scatterer of heat"], "method": {"programs": "VASP 6.6.1 for the forces, phono3py 4.13 for three-phonon scattering and the Boltzmann equation, FourPhonon 1.3 for four-phonon scattering, and our own scripts for the sum over the three lowest branches, isotope scattering (by Tamura's formula), relaxations, force constants and T-matrix", "steps": ["The defect's spin and starting structure were taken from a separate search of ours in VASP, among several structures. By that search's energies in r²SCAN, set against HSE06's band edges, this is its stable charge for Fermi levels from 0.34 to 1.18 eV above the valence-band top, in a gap of 5.3 eV.", "It was relaxed in r²SCAN in supercells of 64 and 216 sites, and from r²SCAN's structure in HSE06 and in PBEsol in 64, each at that method's own lattice constants, in a uniform background charge. Since one k-point can distort a defect in the small supercell, r²SCAN relaxed it there with 4 symmetric ones, and the force that one alone then leaves was taken out of the other two methods' relaxations. Its distances and stretching constants are given for the large supercell in r²SCAN, and for the small one in the other two.", "In each of those, force constants were calculated for the guest and its first neighbours, and for any far-moved or spin-bearing atoms and their neighbours, by moves of ±0.02 Å, with symmetry used for equivalent atoms. HSE06 and PBEsol take the change from the small supercell to the large one from r²SCAN. Further out, to about 7 Å, the change in the force constants comes from the defect's strain and the pure crystal's third-order constants.", "Each phonon's rate of scattering is the T-matrix's, which holds to all orders for one defect in an endless crystal (after Mingo and others, 2010). It's averaged over the defect's orientations, multiplied by the concentration, and added to the phonon's other rates. A rate that is given for a frequency is a weighted mean over the phonons within about 12% of it, each scaled to it as the fourth power (or within about 20% and as the square, for the pure crystal's). So near a sharp resonance it can be far from the rate at that very frequency. Mass and bonds interfere, so their separate parts don't add up to the whole. A resonance here is a frequency at which one scattering channel's phase shift rises through an odd multiple of π/2, where that channel scatters as strongly as it can. It may be sharp or very broad, and is counted only if the shift goes on by at least 0.1π before it falls back. The shifts are found with the crystal's spectrum smoothed over about 0.2% of its highest frequency, so a resonance that needs a sharper feature of that spectrum, such as a flat band's edge, isn't counted. In 200 tests on coarser grids of frequencies and wavevectors, 96% gave the same result within 3%. In the others the lowest resonance moved by up to 60%, or was found on only one grid.", "The pure crystal was relaxed in each method, at 0 K and with no thermal expansion. HSE06's was relaxed in r²SCAN with the hybrid's change in the forces and stress added, as found in a supercell of 64 atoms.", "Its harmonic force constants come from moving each atom by ±0.02 Å, in r²SCAN in a supercell of 216 atoms. HSE06's and PBEsol's are those, plus the method's own difference from r²SCAN in 64 atoms. Each supercell has one k-point, away from Γ, and a cutoff of 420 eV.", "Its third- and fourth-order constants were fitted to the forces in small, randomly shaken supercells, in r²SCAN and in PBEsol. HSE06 has no fit of its own. It takes r²SCAN's, with the third order multiplied by 1.06, the ratio of the two methods' cubic forces in one shaken supercell.", "The conductivity is the lattice's alone, with three-phonon, four-phonon and natural isotope scattering, and is a mean over directions unless one is named. Relaxation times were summed over a mesh of 29,791 wavevectors, except in the three lowest branches, which our own script summed over 6,000 distinct ones that crowd towards Γ. There the three- and four-phonon rates are interpolated, with the three-phonon ones near Γ calculated on meshes two and four times as fine. For longer waves than were calculated, both are taken to fall as the square of the frequency. What the full solution of the Boltzmann equation adds to the relaxation times' result was taken from a mesh of 9,261 wavevectors, and the tunnelling between branches was added."], "known_error": "This method missed our pass mark against measurements at 300 K. For 11 impurities that give few free carriers, r²SCAN's added thermal resistivity is typically off by a factor of 1.6, either way, where the mark was 1.5. The worst three are off by 2.5 to 3, and the conductivity itself typically by 22%. Of 21 pairs of their samples that differ clearly, 15 are in the right order. A twelfth impurity gave no result. It's much worse for dopants that give free carriers. For five in Si, 3C-SiC and GaN, the measured added resistivity is typically four times r²SCAN's, and can be far more, probably because the carriers' own scattering is left out. So these values aren't those of a crystal with that many free carriers. The change in the force constants is cut off beyond the nearest atoms, in every method alike. Against r²SCAN's own forces for a frozen sound wave, on ten dopants, that put the bonds' part of the scattering off by about 10% in the middle of the acoustic band, and by a typical factor of 1.5 (2.7 at worst) at the lowest frequencies tested, either way. Against published calculations of 12 defects, r²SCAN's added resistivity is within 40% for nine. For three shallow dopants it's about two to four times smaller than theirs, which we haven't explained."}, "results": {"r²SCAN": {"mean_conductivity_at_300_K_without_free_carriers_W_per_m_K": {"pure": 2250, "1e17 per cm³": 2210, "1e18 per cm³": 1980, "1e19 per cm³": 1150, "1e20 per cm³": 296, "1e21 per cm³": 62.0}, "defects_per_cm3_that_lower_it_by": {"a tenth": 7.7e+17, "half": 1e+19}, "with_1e20_defects_per_cm3": {"fall_at_300_K_percent": 87, "added_thermal_resistivity_at_300_K_m_K_per_kW": 2.9, "conductivity_at_300_K_with_part_of_the_scattering_W_per_m_K": {"the change of mass alone": 493, "the change of the bonds alone": 370}, "other_conductivities_W_per_m_K": {"at 200 K": {"pure": 4770, "with_defects": 329}, "at 400 K": {"pure": 1540, "with_defects": 303}, "at 600 K": {"pure": 964, "with_defects": 297}, "with boundaries that limit free paths to 20 nm, at 300 K": {"pure": 77.9, "with_defects": 56.3}, "with boundaries that limit free paths to 100 nm, at 300 K": {"pure": 314, "with_defects": 131}, "with boundaries that limit free paths to 1000 nm, at 300 K": {"pure": 1220, "with_defects": 207}}, "below_which_half_of_the_heat_is_carried_by_relaxation_times_at_300_K": {"frequency_THz": {"pure": 14}, "free_path_nm": {"pure": 500}}, "mean_scattering_rates_of_phonons_at_300_K_per_ns": {"4 THz": {"by_the_defects": 870, "by_their_mass_alone": 19, "by_their_bonds_alone": 9.0, "in_the_pure_crystal": 4.3}, "6 THz": {"by_the_defects": 99, "by_their_mass_alone": 990, "by_their_bonds_alone": 130, "in_the_pure_crystal": 8.7}, "8 THz": {"by_the_defects": 62, "by_their_mass_alone": 320, "by_their_bonds_alone": 500, "in_the_pure_crystal": 13}, "12 THz": {"by_the_defects": 150, "by_their_mass_alone": 80, "by_their_bonds_alone": 180, "in_the_pure_crystal": 19}, "16 THz": {"by_the_defects": 200, "by_their_mass_alone": 55, "by_their_bonds_alone": 220, "in_the_pure_crystal": 21}, "24 THz": {"by_the_defects": 170, "by_their_mass_alone": 76, "by_their_bonds_alone": 160, "in_the_pure_crystal": 40}}}, "lowest_resonance": {"frequency_THz": 2.7}, "the_guest's_neighbours": [{"to": "2 C", "distance_Å": 1.92, "stretching_constant_eV_per_Å2": 33.6}, {"to": "2 C", "distance_Å": 2.05, "stretching_constant_eV_per_Å2": 23.9}], "C's_neighbours_in_the_pure_crystal": [{"to": "4 C", "distance_Å": 1.54, "stretching_constant_eV_per_Å2": 13.8}], "principal_stiffnesses_against_moving_that_atom_alone_eV_per_Å2": {"Er": [21.7, 40.0, 73.8], "C in the pure crystal": [46.2, 46.2, 46.2]}}, "HSE06": {"no_result": "In r²SCAN, its distortion in the large supercell is much like that in the small one, but turned or mirrored. So the force constants that HSE06 takes from r²SCAN don't fit its own, and no values are given."}, "PBEsol": {"no_result": "Relaxed in PBEsol with one k-point, it left r²SCAN's structure, so it was relaxed again with 4 symmetric ones. Its force constants, which have one k-point, then leave a distortion unstable, along which it gains under 1 meV with the symmetric ones. This defect's state depends on the k-points, so that may be the single one's doing, or a real distortion that the symmetric ones hide. Either way, no harmonic scattering rates can be given."}}, "agreement": "Fewer than two methods gave a result, so there's nothing to compare.", "structure": {"host": {"cell_in_Å": {"r²SCAN": {"a": 3.561}, "HSE06": {"a": 3.543}, "PBEsol": {"a": 3.555}}, "sites_in_r²SCAN": [["C", "8a", 0.125, 0.125, 0.125]], "origin_choice": 2, "starting_structure": "a measured one from the Crystallography Open Database"}, "the_guest's_place_in_r²SCAN_as_fractions_of_the_cell": [0.126, 0.123, 0.014], "nearby_atoms_in_r²SCAN_in_Å_from_the_guest_with_x_along_a_and_y_in_the_plane_of_a_and_b": [["Er", 0.0, 0.0, 0.0], ["C", 1.25, 1.26, -0.73], ["C", -1.26, -1.25, -0.73], ["C", 1.01, -1.01, 1.47], ["C", -1.02, 1.02, 1.46], ["C", -0.06, -1.85, -1.43], ["C", 1.85, 0.06, -1.43], ["C", 0.05, 1.86, -1.42], ["C", -1.86, -0.05, -1.42], ["C", 1.79, -1.79, 0.43], ["C", -1.8, 1.8, 0.43], ["C", 0.87, -0.87, -2.29], ["C", -0.88, 0.88, -2.29], ["C", -1.88, -1.87, 0.41], ["C", 1.87, 1.88, 0.41]]}, "notes": {"on all the methods": ["These values are for this defect alone, spread at random, with no clusters or precipitates. The higher concentrations may be far more than the crystal can dissolve.", "A charged defect comes with free carriers or with other defects that balance its charge, and their own scattering is left out, as is any heat that carriers conduct. For a shallow dopant, the free carriers can scatter more than the dopant does.", "The 4f electrons of Er are held in the core, as many as Er³⁺ has.", "Spin–orbit coupling is left out.", "In r²SCAN, the added resistivity at 1e20 per cm³ changes by 1% without the finest mesh of wavevectors, by relaxation times.", "The pure crystal's own force constants and scattering rates were calculated once beforehand, in 65 core-hours, which the runs below leave out.", "VASP prints its BRMIX warning once in a charged cell's first, rough run, since that starts from neutral atoms' density. That one is harmless."], "on r²SCAN": ["Its own relaxation had first stopped on a saddle point, as its force constants showed. Pushed off that and relaxed again, it ended 0.105 eV lower, and that is the structure used.", "In the large supercell it relaxed to roughly a turned or mirrored copy of its structure in the small one, with an atom 0.55 Å away from its place there. So only the large supercell's force constants are used."]}, "run_times": ["r²SCAN relaxation in VASP (64 atoms): 254 s on 32 vCPUs (AMD EPYC).", "r²SCAN relaxation in VASP, 8 runs (64 to 216 atoms): 43 to 2,386 s each on 16 vCPUs (AMD EPYC, Intel Xeon).", "r²SCAN force constants in VASP, 9 runs (64 to 216 atoms): 854 to 2,441 s each on 16 vCPUs (AMD EPYC, Intel Xeon).", "the change in the force constants, and the supercell's stability, 11 runs: 1 to 3 s each on 4 vCPUs (AMD EPYC, Intel Xeon).", "the T-matrix, and the Boltzmann equation in phono3py: 390 s on 16 vCPUs (AMD EPYC).", "the scattering's phase shifts, for any resonances: 99 s on 16 vCPUs (Intel Xeon).", "HSE06 relaxation in VASP, 2 runs (64 atoms): 796 to 1,498 s each on 16 vCPUs (AMD EPYC).", "HSE06 force constants in VASP, 2 runs (64 atoms): 10,630 to 12,169 s each on 16 vCPUs (Intel Xeon).", "PBEsol relaxation in VASP, 4 runs (64 atoms): 16 to 568 s each on 16 vCPUs (AMD EPYC, Intel Xeon).", "PBEsol force constants in VASP, 5 runs (64 atoms): 263 to 640 s each on 16 vCPUs (AMD EPYC, Intel Xeon).", "PBEsol relaxation in VASP, 3 runs (64 atoms): 69 to 393 s each on 32 vCPUs (AMD EPYC, Intel Xeon)."]}